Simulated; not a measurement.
{"formula": "NaGaO2", "space_group": "R-3m", "property": "effective masses", "method": {"name": "r²SCAN without spin–orbit coupling or phonons, as the bare bands' conductivity masses, averaged over each edge's carriers at 300 K", "program": "The DFT code and BoltzTraP2 26.3.1", "known_error": "In our tests against HSE06 with spin–orbit coupling, r²SCAN's mean masses were 8% off for the electrons of 12 semiconductors and 13% off for the holes of nine, which were mostly too light."}, "notes": ["A carrier's mass is the harmonic mean over directions.", "The distance to the next band is the least at one k-point, among the states within 0.1 eV of the edge.", "Coordinates of k are in the reciprocal axes of the conventional cell.", "The remaining notes are on the crystal's structure and ground state.", "The gap in r²SCAN is typically 20 to 30% too narrow, by our tests."], "values": {"electron_mass_mₑ": 0.33, "electron_masses_by_direction_mₑ": {"in the ab plane": 0.31, "along c": 0.4}, "electron_density_of_states_mass_mₑ": 0.33, "effective_density_of_conduction_states_at_300_K_per_cm3": 4.8e+18, "conduction_bottom_at": "Γ", "distance_to_the_next_conduction_band_eV": 3.77, "hole_mass_mₑ": 1.6, "hole_masses_by_direction_mₑ": {"in the ab plane": 1.1, "along c": 29}, "hole_density_of_states_mass_mₑ": 12, "effective_density_of_valence_states_at_300_K_per_cm3": 1.1e+21, "valence_top_at": "near k = (0, 0.17, 0.73)", "distance_to_the_next_valence_band_eV": 0.07}, "structure": {"cell": {"a": 2.977, "c": 15.946}, "sites": [["Na", "3a", 0, 0, 0], ["Ga", "3b", 0, 0, 0.5], ["O", "6c", 0, 0, 0.2328]], "relaxed_in": "r²SCAN", "starting_structure": "a calculated one from the Materials Cloud three-dimensional crystals database, as copied in the data set Massive Atomic Diversity"}, "ground_state": {"method": "r²SCAN", "program": "dft", "energy_above_hull_meV_per_atom": 16, "magnetic_order": "none"}, "notes_on_the_results": {"notes": ["The remaining notes are on the crystal's structure and ground state.", "The crystal lies 16 meV per atom above another structure of this formula, a measured one (COD 1535667) in space group Pna2_1."]}, "run_times": {"this_property": ["r²SCAN single point with band energies, 6 runs (4 atoms, 256 k-points): from 6 s (bands at 1 k-point) to 8 s (bands at 320 k-points) on 4 vCPUs (AMD EPYC), summing to 42 s.", "BoltzTraP2, band interpolation and Boltzmann transport (4 atoms, 6 bands, 644 irreducible k-points): 27 s on 4 vCPUs (AMD EPYC).", "Together these used 4.6 vCPU-minutes."]}}